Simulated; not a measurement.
{"formula": "PdCrO2", "space_group": "R-3m", "property": "relaxed structure and ground state", "method": {"name": "RPBE", "program": "dft", "in_general": "The crystal is relaxed with density functional theory in a plane-wave PAW code, using RPBE, a GGA functional, with spin. DFT starts from a learned potential's guess (PET-MAD or PET-OMat) where that lies near the starting structure, and from the starting structure too where the guess goes far. A few collinear magnetic orders are tried wherever a moment survives, and the relaxation keeps the starting symmetry unless such an order lowers it. All this is at 0 K, for perfectly ordered crystals, without zero-point energy, spin–orbit coupling, a Hubbard U or long-range dispersion forces.", "caveats": ["The ground state's runs didn't search the filling of the open d or f shell, so a state of lower energy, perhaps with a gap, may have been missed."]}, "caution": "Some of these results are doubtful; see the notes after them.", "structure": {"cell": {"a": 2.973, "c": 18.416}, "sites": [["Pd", "3a", 0, 0, 0], ["Cr", "3b", 0, 0, 0.5], ["O", "6c", 0, 0, 0.1112]], "relaxed_in": "RPBE", "starting_structure": "a calculated one from the Materials Project", "before_relaxation": {"space_group": "R-3m", "cell": {"a": 2.944, "c": 18.058}, "sites": [["Pd", "3a", 0, 0, 0], ["Cr", "3b", 0, 0, 0.5], ["O", "6c", 0, 0, 0.1113]]}}, "values": {"volume_Å3_per_atom": 11.75, "density_g_per_cm3": 6.73, "formation_energy_eV_per_atom": -1.256, "band_gap_eV": 0.0, "magnetic_order": "antiferromagnetic", "net_spin_moment_μB_per_formula_unit": 0.0, "largest_atomic_spin_moment_μB": 2.29}, "notes_on_the_results": {"notes": ["Relaxed PdCrO₂: space group R-3m, 4 atoms in the primitive cell, 11.75 Å³ per atom, 6.73 g/cm³", "Neighbours: Pd has 2 O at 2.05 Å (180° apart) and 6 Pd at 2.97 Å. Cr has 6 O at 2.00 Å [CrO₆ octahedron, angles 84 to 96°]. O has 3 Cr at 2.00 Å and 1 Pd at 2.05 Å. The shortest Cr–Cr distance is 2.97 Å and Pd–Cr 3.52 Å.", "Formation energy: −1.256 eV per atom, from fcc Pd (space group Fm-3m, ferromagnetic in RPBE, unlike the real metal), antiferromagnetic bcc Cr (space group Im-3m) and O₂ molecules.", "Magnetism: antiferromagnetic, with no net moment. Spins are opposed in 2/3 of the Cr–Cr pairs at 2.97 Å. The spins form alternating (101) layers, 2.5 Å apart. The moments within atomic spheres, whose radii are about 0.4 of each atom's shortest bond and so grow with it, are Cr ±2.29 μB.", "This is the lowest state found from 11 collinear starts. On the structure relaxed from parallel spins, rougher runs with fewer k-points give the states these energies in meV per Cr, by the share of Cr–Cr pairs that are opposed: 2/3 at 3.01 Å, 1/3 at 5.21 Å and 1/3 at 6.33 Å, −32; 2/3 at 3.01 Å, 1/3 at 5.21 Å and 2/3 at 6.33 Å, −31; this order (2/3 at 3.01 Å, 2/3 at 5.21 Å and 1/3 at 6.33 Å), −19.7; 1/3 at 3.01 Å, 2/3 at 5.21 Å and 1/6 at 6.33 Å, −17.5; parallel, 0. With each relaxed and with the full k-points, this state lies 44 meV per Cr below parallel spins. The order that is lowest in the list ends 0.2 meV per Cr above this one. The list leaves out further states, from −14.4 up.", "By our own fit to the orders' energies, the couplings compete. So a non-collinear order, which this search leaves out, is likely to be lower.", "This order strains the crystal by up to 1.2% and shifts atoms by up to 0.01 Å, which is averaged out in the structure above.", "Band gap (RPBE): none, so it is a metal. Its electrons could fill whole bands, but these overlap the next by at least 1.14 eV. The density of states at the Fermi level, averaged over about 0.1 eV, is 0.16 per eV per atom."]}, "run_times": {"this_calculation": ["RPBE single point, 14 runs: from 3 s (4 atoms, 256 k-points, spin-polarised) to 10 s (16 atoms, 128 k-points, spin-polarised, light settings) on 4 vCPUs (AMD EPYC), summing to 77 s.", "RPBE single point, 5 runs (spin-polarised): from 10 s (8 atoms, 1,024 k-points) to 49 s (16 atoms, 1,568 k-points) on 16 vCPUs (AMD EPYC), summing to 2.1 min.", "RPBE relaxation (4 atoms, 1,024 k-points, spin-polarised, 5 steps): 8 s on 4 vCPUs (AMD EPYC).", "RPBE relaxation, 7 runs (spin-polarised): from 10 s (8 atoms, 360 k-points, 6 steps) to 3.4 min (16 atoms, 1,568 k-points, 5 steps) on 16 vCPUs, summing to 5.7 min.", "RPBE single point with band energies (8 atoms, 1,024 k-points, bands at 614 k-points, spin-polarised): 18 s on 16 vCPUs (AMD EPYC).", "Together these used 2.3 vCPU-hours."]}}